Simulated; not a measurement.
{"formula": "Tl4O3", "space_group": "P2_1/m", "property": "refractive index and optical absorption", "method": {"name": "r²SCAN+rVV10 by independent particles, moved to HSE06's gap, without excitons, local fields, phonons or spin–orbit coupling", "program": "dft", "known_error": "In our tests on 54 crystals with direct gaps over 1.2 eV, it missed the refractive index measured below the gap by 3% on average, while Abbe numbers were about a quarter too high, and absorption near the edge was often only half the measured."}, "notes": ["Local fields would lower the index and the absorption most for light polarised perpendicular to its chains. If p, d or f levels of Tl form a band edge, spin–orbit coupling mixes them, which can brighten a weak or forbidden transition, though not one that parity forbids, and can shrink the spread between polarisations.", "The onsets share the error of HSE06's gap. In our tests on 150 semiconductors to which it gave 1 to 4 eV, HSE06 missed the measured gap by 0.3 eV on average, and was up to about 1 eV too narrow in ionic ones.", "Coordinates of k are in the reciprocal axes of the conventional cell."], "caution": "Some of these results are doubtful; see the notes after them.", "structure": {"cell": {"a": 7.572, "b": 3.473, "c": 10.874, "beta": 109.25}, "sites": [["Tl", "2e", 0.075, 0.25, 0.3912], ["Tl", "2e", 0.2763, 0.25, 0.8671], ["Tl", "2e", 0.5663, 0.25, 0.3668], ["Tl", "2e", 0.8044, 0.25, 0.8552], ["O", "2e", 0.1354, 0.25, 0.6111], ["O", "2e", 0.7213, 0.25, 0.5984], ["O", "2e", 0.9767, 0.25, 0.174]], "relaxed_in": "r²SCAN+rVV10", "starting_structure": "a calculated one from the Materials Project"}, "values": {"refractive_index_at_long_wavelengths": 2.86, "electronic_permittivity": 8.18, "refractive_index_at_589_nm": 3.55, "refractive_index_at_589_nm_by_polarisation": {"nearly perpendicular to the ab plane": 3.46, "along b": 3.52, "at 7° from a": 3.68}, "birefringence_at_long_wavelengths": 0.051, "birefringence_at_589_nm": 0.222, "abbe_number": null, "onset_of_direct_absorption_at_1_per_μm_eV": 2.03, "onset_above_band_gap_eV": 0.77, "onset_of_direct_absorption_at_10_per_μm_eV": 2.33, "direct_absorption_at_589_nm_per_μm": 3.1, "efficiency_of_an_ideal_solar_cell_0.5_μm_thick_by_direct_absorption_percent": 16.1}, "ground_state": {"method": "r²SCAN+rVV10", "program": "dft", "energy_above_hull_meV_per_atom": 0, "magnetic_order": "none"}, "notes_on_the_results": {"notes": ["Every transition is moved up by 0.41 eV, which makes the least direct gap 1.54 eV, as in HSE06. The band gap in HSE06 is 1.27 eV, and without phonons nothing is absorbed between the two.", "The transition across r²SCAN+rVV10's least direct gap, at a point near k = (0.15, 0, −0.31), is weak: its Kane energy 2|p|²/m is 0.20 eV, as a mean over polarisations. The first transition at that point whose mean Kane energy is 1 eV or more lies 0.52 eV higher.", "Direct absorption that is under 1 per μm, but can still matter in a thick piece, begins at the least direct gap of 1.54 eV.", "Some polarisation reaches 1 per μm at 1.63 eV, and at 2.29 eV all of them do, a spread of 0.65 eV. The first polarisation lies at 30° from a and the last along b, 90° apart.", "Up to 9 eV, the mean ε₂, smoothed, has peaks of 7.6 at 2.7 eV and 10 at 3.6 eV.", "Light of 589 nm lies above the direct gap, so the index there is the real part of a complex one, which we haven't tested and which can change fast with the wavelength. The mean index rises by 0.5142 from 656 to 486 nm, for an Abbe number of 5.0, which doesn't count, since the crystal absorbs at or near those wavelengths.", "Sunlight (AM1.5G) offers 36.9 mA/cm² above the band gap of 1.27 eV, of which a film 500 nm thick on a mirror, with no reflection at its front, absorbs 18.4 by direct transitions. With only the radiative loss of a perfect absorber with that gap, a film's efficiency would be 16.1%.", "Spin–orbit coupling, which is left out, narrows the least direct gap by 0.06 eV, and may move the onsets by as much.", "The remaining notes are on the crystal's structure and ground state.", "At its size, the gap in r²SCAN+rVV10 is typically 20 to 40% too narrow, by our tests, and can be under half the real one."]}, "run_times": {"this_property": ["HSE06 single point with band energies (14 atoms, 70 k-points, bands at 9 k-points): 35 s on 16 vCPUs (AMD EPYC).", "r²SCAN+rVV10 single point with independent-particle optics, 2 runs (14 atoms, 60 k-points): 28 s (1 k-point for the optics, 20 empty bands) and 6.7 min (53 empty bands) on 4 vCPUs (Intel Xeon).", "Together these used 38 vCPU-minutes."]}}